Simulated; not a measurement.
{"formula": "Mg3Ag4Ga", "space_group": "I4/mmm", "property": "optical response and colour of a metal", "method": {"name": "r²SCAN", "program": "dft", "known_error": "In our tests on 21 metals, its reflectance near 633 nm missed the measured one by 4 percentage points in the median, but by 19 to 28 in copper, TiN and AuAl₂, and in an earlier test by 38 in VN."}, "notes": ["The spectrum is that of independent particles, without local fields or spin–orbit coupling. The free electrons' damping isn't calculated, but taken as 0.1 eV. The transitions between bands are smeared by 0.1 eV, and their lifetimes, which would smooth peaks and dips, are left out.", "A reflectance is a flat surface's at normal incidence, and the colour is that of its mirror reflection in daylight. They and ε are means over polarisations. The film is free-standing and has that mean ε, and the sunlight is AM1.5G. The sphere is far smaller than the wavelength, and a value for a range is a mean over photon energy. The dip is the lowest clear local minimum from 390 to 750 nm, and its place is only rough.", "r²SCAN puts the filled d bands of Ag too high, so any transitions from them begin too low, in a true metal by some tenths of an eV.", "The lowest plasmon is taken as the first energy at which ε₁ rises through zero with an ε₂ under 2, or under 5 if that zero is sharp. The strongest peak of energy loss can lie far higher. Over 8 eV ε₁ often grazes zero, so the plasmon can be many eV wide, and another zero could have counted. Its energy hasn't been tested against measurement."], "structure": {"cell": {"a": 4.605, "c": 13.199}, "sites": [["Mg", "2a", 0, 0, 0], ["Mg", "4e", 0, 0, 0.2524], ["Ag", "8g", 0, 0.5, 0.1215], ["Ga", "2b", 0, 0, 0.5]], "relaxed_in": "r²SCAN", "starting_structure": "a calculated one from the Alexandria database"}, "values": {"unscreened_plasma_energy_of_free_electrons_eV": 6.97, "least_unscreened_plasma_energy_over_polarisations_eV": 5.98, "polarisation_of_plasmon_and_onset": "across c", "lowest_plasmon_eV": 8.85, "interband_onset_eV": null, "reflectance_percent": {"450 nm": 75, "550 nm": 68, "633 nm": 64, "650 nm": 63}, "permittivity_at_633_nm": {"ε1": -9.0, "ε2": 24}, "dip_in_reflectance": {"wavelength_nm": 690, "reflectance_percent": 61}, "interband_ε2": {"0.5 eV": 85, "0.75 eV": 31, "1 eV": 29, "1.25 eV": 16, "1.5 eV": 15, "2 eV": 23, "3 eV": 8.1, "5 eV": 2.1}, "plasmonic_quality_−ε1/ε2_at_633_nm": 0.38, "colour_CIELAB": {"L*": 86, "a*": -1, "b*": -6, "C*": 6}, "sunlight_absorbed_by_an_opaque_piece_percent": 25, "daylight_through_a_10_nm_film_percent": 17, "width_of_hyperbolic_range_eV": 0.0, "absorption_of_a_small_sphere_in_water_um2_per_um3": {"400 to 700 nm": 11, "700 to 1350 nm": 4.3}, "mean_interband_ε2_from_800_to_2500_nm": 29}, "ground_state": {"method": "r²SCAN", "program": "dft", "energy_above_hull_meV_per_atom": 5, "magnetic_order": "none"}, "notes_on_the_results": {"notes": ["The free electrons' plasma energy is 6.97 eV (7.4 across c and 6.0 along c). The plasmon is given for light polarised across c, where the crystal conducts best. With the transitions between bands, the lowest plasmon lies at 8.85 eV, where that polarisation's ε₁ rises through zero and ε₂, with the free electrons' part, is 1.4.", "Up to 8 eV, the mean ε₂ of the transitions between bands has a local peak of 23 at 2.0 eV. For light polarised across c, the ε₂ of the transitions between bands is already over 1 at 0.3 eV, the lowest energy that is looked at, so no onset is given. A clear window, in which it stays under 1 just above the plasmon, is looked for only where the plasmon lies under 5 eV.", "At 633 nm, depending on the polarisation, it reflects 65% across c and 62% along c, a contrast of 3 points.", "Between 0.5 and 5 eV, a small sphere of it in water absorbs with its most prominent peak at 4.87 eV, where its cross-section for each volume is 236 μm² per μm³ and ε is −3.3 + 2.2i. The sphere's plasmon needs ε₁ near −3.5 and a small ε₂.", "The remaining notes are on the crystal's structure and ground state.", "The crystal's relaxation began in space group Fmmm with 8 atoms in the primitive cell, and ended within 0.03 Å of the higher symmetry of space group I4/mmm."]}, "run_times": {"this_property": ["r²SCAN single point with independent-particle optics (8 atoms, 512 k-points, 103 bands, k·p interpolation between the k-points): 70 s on 4 vCPUs (AMD EPYC)."]}}